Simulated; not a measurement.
{"formula": "Sc4CoRh2Pd", "space_group": "R-3m", "property": "magnetic ground state among collinear orders", "method": {"name": "r²SCAN", "program": "dft", "known_error": "On metals of V to Ni other than oxides and halides in our tests, it told rightly whether a magnet has a net moment or is an antiferromagnet in 82 of 96, made strong magnets' net moments 14% too large on average, and gave moments to 13 of 22 that have no magnetic order. Its competing phases and elements may have used any of our builds. Put on one zero, their energies agreed within 0.13 meV per atom in nine of ten, but about one magnetic run in fifty ended in another state."}, "notes": ["The moments are spins alone, and a site's is that within a sphere whose radius is about 0.4 of its atom's shortest bond.", "A label such as Sc1 counts that element's sites, in the structure's order.", "The polarisation is averaged over about 0.1 eV.", "Moments that are too large can reverse the polarisation's sign, as they do in iron.", "r²SCAN puts the magnetic metals Cr, Fe and Co too low in energy beside many of their compounds, so one that has been made can seem unstable, most of all where that element is among its competing phases.", "In our tests r²SCAN made most magnetic metals' net moments too large, a few by over half. A weak moment can be several times too large, and even a large one may not be real."], "caution": "Some of these results are doubtful; see the notes after them.", "values": {"magnetic_order": "ferromagnetic", "kind_of_order_is_decided_in_this_method": true, "net_moment_μB_per_formula_unit": 1.14, "magnetisation_T": 0.099, "site_moments_μB": {"Sc1": -0.07, "Sc2": -0.11, "Co": 1.46, "Rh": 0.22, "Pd": 0.11}, "spin_polarisation_at_fermi_level_percent": 32, "list_of_orders": [{"order": "parallel spins", "energy_meV_per_magnetic_atom": 0}, {"order": "spins opposed in 2/3 of the Co–Co pairs at 4.56 Å and 2/3 at 7.89 Å", "energy_meV_per_magnetic_atom": 3.0}, {"order": "spins opposed in 1/3 of the Co–Co pairs at 4.56 Å and 1/6 at 7.89 Å", "energy_meV_per_magnetic_atom": 4.8}, {"order": "spins opposed in 2/3 of the Co–Co pairs at 4.56 Å and 1/3 at 7.89 Å", "energy_meV_per_magnetic_atom": 43}]}, "structure": {"cell": {"a": 4.558, "c": 22.306}, "sites": [["Sc", "6c", 0, 0, 0.1227], ["Sc", "6c", 0, 0, 0.3728], ["Co", "3a", 0, 0, 0], ["Rh", "6c", 0, 0, 0.2499], ["Pd", "3b", 0, 0, 0.5]], "relaxed_in": "r²SCAN", "starting_structure": "a calculated one from the Alexandria database"}, "ground_state": {"method": "r²SCAN", "program": "dft", "energy_above_hull_meV_per_atom": 30}, "notes_on_the_results": {"notes": ["By their coarse meshes of k-points, the list's energies can be several meV off.", "This is the lowest state found from six collinear starts. The list's distances and energies, per Co, are from rougher runs with fewer k-points, on the structure relaxed from parallel spins. With the two compared states relaxed and with the full k-points, the best other state lies 4.1 meV per Co higher. The list leaves out further states, from +64 up.", "By our own fit to the orders' energies, the couplings compete. So a non-collinear order, which this search leaves out, may be lower."]}}